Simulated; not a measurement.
{"formula": "K2WO4", "space_group": "C2/m", "property": "Seebeck coefficient against doping and temperature", "of": {"carriers": "holes"}, "method": {"name": "Boltzmann equation at a constant relaxation time, on r²SCAN's bands with spin–orbit coupling", "program": "The DFT code and BoltzTraP2 26.3.1", "known_error": "In our only tests with gaps over 1 eV in r²SCAN, on three oxides and TiCoSb, whose gaps reach 2.2 eV, it fell short of all 14 measured coefficients, typically by a third."}, "notes": ["BoltzTraP2 interpolated the bands from 106 k-points that symmetry leaves distinct, and misses further points near the edges by about 1 meV.", "Each mass is that of one parabolic band with as many holes and the same conductivity or Seebeck coefficient.", "The values without an axis are for grains of all orientations side by side. In so low a symmetry the axes are the conductivity's principal ones, which are found anew at each doping and temperature.", "While one sign of carrier conducts, the coefficient depends on how the relaxation time changes with energy, and not on its length. The second set of values has scattering in proportion to the density of states, which in doped crystals missed measurements by more, nearly always falling short, and sometimes had the wrong sign.", "Doping only moves the Fermi level in the static crystal's bands, which is crude at 10²¹ per cm³. Phonon drag and polarons are left out, and whether the crystal can be so doped or so heated isn't calculated.", "The remaining notes are on the crystal's structure and ground state.", "In a wide-gap oxide of Ti, V, Nb, Ta, Mo or W, the gap in r²SCAN is typically 0 to 15% below the measured edge of absorption, by our tests."], "caution": "Some of these results are doubtful; see the notes after them.", "structure": {"cell": {"a": 12.377, "b": 6.088, "c": 7.536, "beta": 115.78}, "sites": [["K", "4i", 0.0084, 0, 0.2337], ["K", "4i", 0.3448, 0, 0.2528], ["W", "4i", 0.3244, 0, 0.774], ["O", "4i", 0.1674, 0, 0.6158], ["O", "4i", 0.4125, 0, 0.6394], ["O", "8j", 0.1424, 0.2615, 0.0749]], "relaxed_in": "r²SCAN", "starting_structure": "a measured one from the Crystallography Open Database"}, "values": {"net_doping_per_cm3": [1e+18, 1e+19, 1e+20, 1e+21], "seebeck_coefficient_microvolt_per_K": {"300 K": [648, 450, 256, 89], "600 K": [740, 542, 345, 157], "900 K": [799, 601, 403, 211]}, "seebeck_coefficient_with_scattering_by_density_of_states_microvolt_per_K": {"300 K": [583, 386, 194, 25], "600 K": [677, 479, 282, 91], "900 K": [736, 538, 340, 144]}, "seebeck_coefficient_by_axis_microvolt_per_K": {"best conducting": {"300 K": [650, 452, 258, 90], "600 K": [739, 541, 344, 154], "900 K": [793, 595, 397, 203]}, "second": {"300 K": [646, 448, 253, 80], "600 K": [728, 530, 332, 141], "900 K": [782, 584, 386, 192]}, "third": {"300 K": [646, 448, 255, 100], "600 K": [758, 560, 363, 182], "900 K": [828, 630, 432, 242]}}, "conductivity_over_relaxation_time_1e18_per_ohm_m_s": {"300 K": [0.007, 0.069, 0.67, 4.9], "600 K": [0.0038, 0.038, 0.37, 3.0], "900 K": [0.0023, 0.023, 0.22, 1.9]}, "conductivity_over_relaxation_time_by_axis_1e18_per_ohm_m_s": {"best conducting": {"300 K": [0.0088, 0.088, 0.85, 6.4], "600 K": [0.0049, 0.048, 0.47, 3.8], "900 K": [0.0028, 0.028, 0.28, 2.4]}, "second": {"300 K": [0.0072, 0.072, 0.7, 5.0], "600 K": [0.0037, 0.037, 0.36, 2.8], "900 K": [0.0021, 0.021, 0.2, 1.7]}, "third": {"300 K": [0.0049, 0.048, 0.47, 3.4], "600 K": [0.0028, 0.028, 0.28, 2.3], "900 K": [0.0019, 0.019, 0.18, 1.7]}}, "fermi_level_below_the_valence_band_top_eV": {"300 K": [-0.13, -0.07, -0.01, 0.08], "600 K": [-0.34, -0.22, -0.1, 0.03], "900 K": [-0.58, -0.4, -0.22, -0.03]}, "conductivity_mass_in_electron_masses": {"300 K": [4.0, 4.1, 4.2, 5.7], "600 K": [7.4, 7.4, 7.6, 9.5], "900 K": [12, 12, 13, 15]}, "seebeck_mass_in_electron_masses": {"300 K": [3.3, 3.3, 3.3, 3.1], "600 K": [3.4, 3.4, 3.4, 3.3], "900 K": [3.6, 3.6, 3.6, 3.5]}, "highest_power_factor_over_relaxation_time_1e10_W_per_m_K2_s": {"300 K": 5.5, "600 K": 7.6, "900 K": 8.6}, "doping_at_that_power_factor_per_cm3": {"300 K": 3e+20, "600 K": 7e+20, "900 K": 1e+21}, "seebeck_coefficient_at_that_power_factor_microvolt_per_K": {"300 K": 164, "600 K": 187, "900 K": 211}, "gap_of_these_bands_eV": 5.24}, "ground_state": {"method": "r²SCAN", "program": "dft", "energy_above_hull_meV_per_atom": 0, "magnetic_order": "none"}, "notes_on_the_results": {"notes": ["The bands have a gap of 5.24 eV, against a gap of 5.24 eV without spin–orbit coupling.", "Within 0.3 eV of their top, the valence bands have maxima at the zone-boundary point k = (1, 0, −0.5) (one valley), at a point near k = (0.5, 0, −0.6) (2 valleys, 0.20 eV lower) and at Γ (one valley, 0.28 eV lower). Here k is in the reciprocal axes of the conventional cell. Valleys with a barrier of under 15 meV between them count as one.", "The highest power factor is sought among the dopings of 10¹⁷ to 10²¹ per cm³ that give the coefficient the carriers' own sign, and leave the Fermi level within 0.5 eV of the gap. At 900 K it is still rising at one of those limits."]}, "run_times": {"this_property": ["r²SCAN+SOC single point with band energies, 3 runs (14 atoms, 36 k-points): from 8 s (bands at 22 k-points) to 15 s (bands at 69 k-points) on 16 vCPUs (AMD EPYC), summing to 36 s.", "BoltzTraP2, band interpolation and Boltzmann transport (14 atoms, 16 bands, 106 irreducible k-points): 9 s on 4 vCPUs (AMD EPYC).", "BoltzTraP2, band interpolation and search for valleys (14 atoms, 16 bands, 106 irreducible k-points): 4 s on 4 vCPUs (AMD EPYC).", "Together these used 10 vCPU-minutes."]}}